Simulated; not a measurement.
{"formula": "Mn2O3F", "space_group": "Amm2", "property": "orbital make-up of the electronic states", "method": {"name": "r²SCAN+U (U = 1.7 eV on Mn), with Löwdin's projections of the states", "program": "our DFT code", "known_error": "In our tests on eleven compounds of Cr to Ni, VASP's U, which acts on other orbitals than our DFT code's, gave the d states 1 to 9 points more of the valence edge, in one made the lowest empty state another band's, and moved the d states' centre up by up to 0.4 eV and the anion's p down by up to 0.6 in the five where those were compared, while another choice of orbitals often changes a share by 10 to 60% of itself."}, "notes": ["Our DFT code projects the states on free atoms' orbitals, made orthogonal by Löwdin's method, and our own script averages over energy, so counts and shares are approximate.", "A shell's centre is the mean energy of the middle 80% of its filled states, over all its element's atoms, and its marks are the means around their 10% and 90% points. Its count includes its share of the bonds, so a formally empty shell has one too.", "What a shell has below the lowest energy that is counted, as in the 2s bands of N, O and F, is left out, so its count can be short.", "Energies are from the valence-band top, and states are counted down to −12 eV. A shell may have gaps between its marks, so its centre is a mean and needn't be a level. Weight in a distant band can pull a mark far out, and the centre too.", "The U lowers the filled states of the shell that it acts on and raises the empty ones, so these figures depend on its size.", "The shares of the highest filled and the lowest empty state are means over any states that are degenerate with them. Those within 0.3 eV can differ, since a flatter band nearby can outweigh that state.", "The rest of the states lies in shells that aren't named, such as most elements' outer s, or in no orbital, as between the atoms. Most metals' empty p shells aren't projected on, so their neighbours' counts and shares take in part of that weight.", "The remaining notes are on the crystal's structure and ground state.", "In our tests on oxides, the gap in r²SCAN with a U missed measured ones by 0.5 eV on average, and was about as often too wide as too narrow.", "r²SCAN+U can choose the wrong magnetic order, or give one to a crystal that really has none."], "caution": "The crystal's structure or ground state is in some doubt; see the notes after the results.", "structure": {"cell": {"a": 2.887, "b": 6.184, "c": 6.99}, "sites": [["Mn", "2a", 0, 0, 0], ["Mn", "2b", 0.5, 0, 0.4695], ["O", "2a", 0, 0, 0.3043], ["O", "4e", 0.5, 0.1989, 0.9854], ["F", "2a", 0, 0, 0.6619]], "relaxed_in": "r²SCAN+U (U = 1.7 eV on Mn)", "starting_structure": "a calculated one from the Materials Project"}, "values": {"filled_shells": {"Mn 3d": {"electrons_per_atom": 4.8, "centre_eV": -4.28, "lower_mark_eV": -6.7, "upper_mark_eV": -1.4}, "O 2p": {"electrons_per_atom": 5.0, "centre_eV": -3.6, "lower_mark_eV": -6.3, "upper_mark_eV": -1.2}, "F 2p": {"electrons_per_atom": 5.6, "centre_eV": -5.51, "lower_mark_eV": -7.0, "upper_mark_eV": -3.4}}, "shares_within_0.3_eV_of_the_valence_band_top_percent": {"Mn 3d": 44, "O 2p": 44, "F 2p": 6, "the rest": 6}, "shares_within_0.3_eV_of_the_conduction_band_bottom_percent": {"Mn 3d": 55, "O 2p": 30, "F 2p": 10, "the rest": 5}, "shares_of_the_highest_filled_state_percent": {"O 2p": 44, "Mn 3d": 43, "F 2p": 7, "the rest": 6}, "shares_of_the_lowest_empty_state_percent": {"Mn 3d": 58, "O 2p": 26, "F 2p": 10, "the rest": 6}}, "ground_state": {"method": "r²SCAN+U", "program": "our DFT code", "energy_above_hull_meV_per_atom": 34, "magnetic_order": "antiferromagnetic"}, "notes_on_the_results": {"notes": ["The remaining notes are on the crystal's structure and ground state.", "The electrons with a U may settle in several states, and this is the lowest that a search found in this cell."]}, "run_times": {"this_property": ["Our DFT code, r²SCAN+U single point with density of states (12 atoms, 250 k-points, 1,368-point k-mesh for the density of states, spin-polarised): 39 s on 16 vCPUs (AMD EPYC)."]}}